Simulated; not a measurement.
{"formula": "Ni4GeSi3", "space_group": "P2_1/m", "property": "surface energy and work function", "of": {"face": "(1 0 0)", "termination": "half a plane of Ni, with 2 Si at 0.89 Å beneath it as cut"}, "method": {"name": "r²SCAN on a slab", "program": "dft", "known_error": "In our r²SCAN tests, work functions were 0.2 eV too low on average and up to 0.7 (37 faces of 16 crystals), and five elements' mean surface energies within 21% of measurement; compounds' are untested."}, "notes": ["The slab has no spin, so any moment that Ni would take up at the face is left out.", "The surface stress is rough: in our test on one face of a metal, it went from 0.8 to 1.9 N/m with the mesh and the thickness.", "The cut leaves half of one plane on each side, and a face that ends in a whole plane can have very different values.", "The slab is bare and stoichiometric. A learned potential (PET-OMat) chose its cut and starting positions, from which r²SCAN relaxed it. A reconstruction may have been missed, and no other thickness was tried."], "values": {"surface_energy_J_per_m2": 2.29, "work_function_eV": 4.85, "tensile_surface_stress_averaged_over_directions_N_per_m": 2.3, "outer_atoms_move_out_from_slab_middle_A": {"Ni": -0.15}}, "structure": {"cell": {"a": 5.175, "b": 3.358, "c": 11.275, "beta": 90.07}, "sites": [["Ni", "2e", 0.0057, 0.25, 0.0925], ["Ni", "2e", 0.0125, 0.25, 0.592], ["Ni", "2e", 0.4964, 0.25, 0.6533], ["Ni", "2e", 0.5126, 0.25, 0.1521], ["Ge", "2e", 0.1838, 0.25, 0.2921], ["Si", "2e", 0.183, 0.25, 0.7939], ["Si", "2e", 0.6801, 0.25, 0.9586], ["Si", "2e", 0.6818, 0.25, 0.4604]], "relaxed_in": "r²SCAN", "starting_structure": "an ordered model of a disordered alloy, made by putting other elements into a structure from the Materials Project or the Crystallography Open Database and relaxing it with the learned potential PET-OMat", "slab": {"atoms": 32, "thickness_A": 10.4, "surface_cell": {"a": 3.36, "b": 11.28, "gamma": 90.0}}}, "ground_state": {"method": "r²SCAN", "program": "dft", "energy_above_hull_meV_per_atom": 23, "magnetic_order": "none"}, "notes_on_the_results": {"notes": ["The cut breaks 15.8 Ni–Ge (2.32 to 2.44 Å), 15.8 Ni–Si (2.32 to 2.38 Å) and 10.6 Ni–Ni (2.71 to 2.76 Å) bonds per nm², for the two new faces together.", "Another cut of this face gives 2.23 J/m², as the mean of its two sides.", "Another cut of this face gives 2.17 J/m², as the mean of its two sides."]}, "run_times": {"this_property": ["The learned potential PET-OMat, first guess at the structure, which DFT may not use (16 atoms): 12 s on 4 vCPUs (AMD EPYC).", "The learned potential PET-OMat, screening and relaxations of candidate slabs, 3 runs (at most 112 atoms): from 63 s (1 face) to 3.0 min (14 faces) on 16 vCPUs, summing to 5.3 min.", "r²SCAN relaxation in a fixed cell, 5 runs (cell with vacuum): from 28 s (32 atoms, 44 k-points, 5 steps) to 2.9 min (64 atoms, 24 k-points, 8 steps) on 16 vCPUs (AMD EPYC), summing to 6.2 min.", "r²SCAN single point, 8 runs: from 24 s (16 atoms, 1,105 k-points) to 1.8 min (32 atoms, 99 k-points, cell with vacuum) on 16 vCPUs (AMD EPYC), summing to 8.8 min.", "r²SCAN single point (16 atoms, 1,265 k-points): 3.2 min on 4 vCPUs (Intel Xeon 6975P-C).", "Together these used 5.6 vCPU-hours.", "These runs were for 5 cuts of its faces together."]}}